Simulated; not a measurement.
{"formula": "GdRu2", "space_group": "Fd-3m", "property": "magnetic ground state among collinear orders", "method": {"name": "r²SCAN", "program": "dft", "known_error": "On compounds whose moments are Gd's in our tests, it told rightly whether a magnet has a net moment or is an antiferromagnet in 74 of 88, and gave a net moment to 14 of the 68 antiferromagnets. Its competing phases and elements may have used one too. Put on one zero, their energies agreed within 0.13 meV per atom in nine of ten, but about one magnetic run in fifty ended in another state."}, "notes": ["The moments are spins alone, and a site's is that within a sphere whose radius is about 0.4 of its atom's shortest bond.", "The polarisation is averaged over about 0.1 eV.", "r²SCAN can give a metal moments that are too large, or that the real one lacks, and can choose the wrong order."], "caution": "Some of these results are doubtful; see the notes after them.", "structure": {"origin_choice": 2, "cell": {"a": 7.582}, "sites": [["Gd", "8a", 0.125, 0.125, 0.125], ["Ru", "16d", 0.5, 0.5, 0.5]], "relaxed_in": "r²SCAN", "starting_structure": "a calculated one from the Materials Project"}, "values": {"magnetic_order": "ferrimagnetic", "kind_of_order_is_decided_in_this_method": true, "net_moment_μB_per_formula_unit": 5.51, "magnetisation_T": 1.18, "site_moments_μB": {"Gd": 7.25, "Ru": -1.01}, "spin_polarisation_at_fermi_level_percent": 45, "list_of_orders": [{"order": "the ground state's order (spins opposed in none of the Ru–Ru pairs at 4.64 Å, none of the Gd–Gd pairs at 3.28 Å and all of the Gd–Ru pairs at 3.14 Å)", "energy_meV_per_magnetic_atom": 0}, {"order": "spins opposed in half of the Ru–Ru pairs at 4.64 Å, 3/4 of the Gd–Gd pairs at 3.28 Å and 2/3 of the Gd–Ru pairs at 3.14 Å (0.6 μB on only 3/4 of the Ru)", "energy_meV_per_magnetic_atom": 33}, {"order": "spins opposed in all of the Ru–Ru pairs at 4.64 Å, half of the Gd–Gd pairs at 3.28 Å and 2/3 of the Gd–Ru pairs at 3.14 Å (0.2 μB on only half of the Ru)", "energy_meV_per_magnetic_atom": 41}]}, "measured": ["Measured on GdRu2 (MgZn2 type, P63/mmc): saturation moment per atom 2.1 μB (0 K).", "Measured on GdRu2 (phase not stated): saturation moment per atom 2.12 μB.", "Measured on GdRu2 (C14, P63/mmc): saturation moment per atom 2.12 μB."], "ground_state": {"method": "r²SCAN", "program": "dft", "energy_above_hull_meV_per_atom": 0}, "notes_on_the_results": {"notes": ["By their coarse meshes of k-points, the list's energies can be several meV off.", "Spins are parallel out to 2.68 Å, and opposed in all of the Gd–Ru pairs at 3.14 Å and in none of the Gd–Gd pairs at 3.28 Å.", "This is the lowest state found from 11 collinear starts. The list's distances and energies, per Gd or Ru atom, are from rougher runs with fewer k-points, on the structure relaxed from parallel spins. Some spins of a parallel start turned over by themselves, so there is no relaxed parallel state to compare with. The list leaves out further states, from +41 up.", "The ground state leaves out spin–orbit coupling, which is strong on Ru, and can change or remove the moments, and with them the order and any gap."]}}